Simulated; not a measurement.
{"formula": "C18H28Cl4N4O10S2Zn", "space_group": "P-1", "property": "surface energy and band edges", "of": {"face": "(0 1 0)", "termination": "2 H (out of 3 H), with H (out of 3 H) at 0.29 Å and H at 0.48 Å beneath it as cut"}, "method": {"name": "r²SCAN+rVV10 on a slab, with HSE06 for the band edges that are marked so", "program": "dft", "known_error": "In our tests on ten faces, ionisation energies were on average 0.4 eV off in HSE06 and 0.8 in r²SCAN, and up to 1.1 and 1.7 too low (MgO), and seven faces' affinities 0.3 and 0.4 eV off on average, and up to 0.9 and 1.2; the surface energy is untested."}, "notes": ["Layers, chains or molecules can stay where the learned potential left them, with forces under the limit, so the outer atoms' moves are unsure.", "The cut isn't flat, but goes round some atoms.", "The cut breaks no bond between nearest neighbours.", "The slab is bare and stoichiometric. A learned potential (PET-OMat) chose its cut and starting positions, from which r²SCAN+rVV10 relaxed it, with its middle held. A reconstruction may have been missed.", "The remaining notes are on the crystal's structure and ground state.", "The gap in r²SCAN+rVV10 is typically 20 to 30% too narrow, by our tests."], "values": {"surface_energy_J_per_m2": 0.13, "ionisation_energy_eV": 5.99, "electron_affinity_eV": 2.36, "ionisation_energy_hse06_eV": 6.47, "electron_affinity_hse06_eV": 2.05, "gap_at_face_eV": 3.63, "tensile_surface_stress_averaged_over_directions_N_per_m": 0.1, "outer_atoms_move_out_from_slab_middle_A": {"H": {"least": -0.07, "greatest": 0.04}}}, "structure": {"cell": {"a": 7.912, "b": 9.174, "c": 9.801, "alpha": 88.05, "beta": 96.67, "gamma": 108.41}, "sites": [["N", "2i", 0.3102, 0.2811, 0.7056], ["N", "2i", 0.3164, 0.7156, 1.0015], ["H", "2i", 0.1065, 0.7215, 0.1026], ["H", "2i", 0.1219, 0.3961, 0.7188], ["H", "2i", 0.2136, 0.4138, 0.5589], ["H", "2i", 0.1813, 0.517, 0.103], ["H", "2i", 0.3461, 0.5165, 0.7039], ["H", "2i", 0.303, 0.0822, 0.8083], ["H", "2i", 0.2474, 0.4847, 0.943], ["H", "2i", 0.4096, 0.5398, 0.089], ["H", "2i", 0.4353, 0.2835, 0.529], ["H", "2i", 0.4445, 0.2619, 0.0809], ["H", "2i", 0.4949, 0.9073, 0.9177], ["H", "2i", 0.4207, 0.6191, 0.3279], ["H", "2i", 0.499, 0.1759, 0.6687], ["H", "2i", 0.3768, 0.7571, 0.7988], ["Zn", "1a", 0, 0, 0], ["C", "2i", 0.0513, 0.1168, 0.3992], ["C", "2i", 0.0874, 0.8894, 0.5219], ["C", "2i", 0.1404, 0.0073, 0.4255], ["C", "2i", 0.2063, 0.787, 0.0363], ["C", "2i", 0.2426, 0.4094, 0.6704], ["C", "2i", 0.2368, 0.171, 0.7919], ["C", "2i", 0.2872, 0.5553, 0.036], ["C", "2i", 0.4657, 0.2799, 0.6403], ["C", "2i", 0.4432, 0.7836, 0.9033], ["O", "2i", -0.0121, 0.3344, 0.235], ["O", "2i", 0.1039, 0.1646, 0.8518], ["O", "2i", 0.1385, 0.1702, 0.1485], ["O", "2i", 0.2144, 0.9203, 0.9991], ["O", "2i", 0.2967, 0.3578, 0.3249], ["S", "2i", 0.1232, 0.2593, 0.2655], ["Cl", "2i", 0.1939, 0.7515, 0.5321], ["Cl", "2i", 0.3239, 0.0174, 0.3433]], "relaxed_in": "r²SCAN+rVV10", "starting_structure": "a measured one from the Crystallography Open Database", "slab": {"atoms": 201, "thickness_A": 26.1, "surface_cell": {"a": 7.91, "b": 9.8, "gamma": 83.3}}}, "ground_state": {"method": "r²SCAN+rVV10", "program": "dft", "energy_above_hull_meV_per_atom": 275, "magnetic_order": "none"}, "notes_on_the_results": {"notes": ["The remaining notes are on the crystal's structure and ground state.", "Its volume ends 6% smaller than in the measured structure from which it began. The calculation leaves out thermal and zero-point expansion."]}, "run_times": {"this_property": ["The learned potential PET-OMat, first guess at the structure, which DFT may not use (67 atoms): 27 s on 4 vCPUs (AMD EPYC).", "The learned potential PET-OMat, screening and relaxations of candidate slabs, 6 runs: from 11 s (at most 128 atoms) to 28 min (at most 200 atoms, 10 faces) on 16 vCPUs (AMD EPYC), summing to 47 min.", "r²SCAN+rVV10 relaxation in a fixed cell, 6 runs (cell with vacuum): from 72 s (201 atoms, 6 k-points, 9 steps) to 4.3 min (134 atoms, 4 k-points, 21 steps) on 16 vCPUs, summing to 15 min.", "r²SCAN+rVV10 single point, 12 runs: from 12 s (67 atoms, 3×3×3 k-mesh) to 87 s (201 atoms, 9 k-points, cell with vacuum) on 16 vCPUs, summing to 7.8 min.", "r²SCAN+rVV10 single point with band energies, 5 runs: from 7 s (67 atoms, 12 k-points, bands at 1 k-point) to 2.2 min (201 atoms, 9 k-points, bands at 14 k-points, cell with vacuum) on 16 vCPUs, summing to 4.9 min.", "HSE06 single point with band energies (67 atoms, 12 k-points, bands at 2 k-points): 57 s on 32 vCPUs (Intel Xeon).", "HSE06 single point, 3 runs (134 atoms, 4 k-points, cell with vacuum): 81 s to 4.9 min each on 16 vCPUs, summing to 7.8 min.", "Together these used 23 vCPU-hours.", "These runs were for 3 cuts of its faces together."]}}